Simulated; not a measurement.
{"formula": "Zr3Au", "space_group": "Pm-3n", "property": "relaxed structure and ground state", "method": {"name": "HSEsol", "program": "dft", "in_general": "The crystal is relaxed with density functional theory in a plane-wave PAW code, using HSEsol, a hybrid of PBEsol with a quarter of exact exchange at short range, with spin. DFT starts from a learned potential's guess (PET-MAD or PET-OMat) where that lies near the starting structure, and from the starting structure too where the guess goes far. A few collinear magnetic orders are tried wherever a moment survives, and the relaxation keeps the starting symmetry unless such an order lowers it. All this is at 0 K, for perfectly ordered crystals, without zero-point energy, spin–orbit coupling, a Hubbard U or long-range dispersion forces. Here r²SCAN relaxes each crystal first and searches its magnetic orders. HSEsol then relaxes it again on a coarser k-mesh, and its energy is corrected to the usual mesh by the change that r²SCAN shows between the two. In HSE06, where we tested it, that leaves an error of about 2 meV per atom in an insulator, and up to 20 in a metal. Where both functionals give a crystal no moments and a gap of over 0.15 eV, and r²SCAN shows that the coarser mesh displaces its structure, that is corrected in the same way.", "caveats": ["HSEsol keeps HSE06's screening length, which HSE06's authors chose partly by its agreement with 13 solids' measured band gaps."]}, "notes": ["HSEsol began from r²SCAN's result, and ran on a coarser k-mesh. Its energy is corrected to the usual mesh by the change that r²SCAN shows between the two, which in a metal leaves it uncertain by 5 to 20 meV per atom."], "values": {"volume_Å3_per_atom": 20.3, "density_g_per_cm3": 9.63, "formation_energy_eV_per_atom": -0.368, "band_gap_eV": 0.0, "magnetic_order": "none"}, "structure": {"cell": {"a": 5.455}, "sites": [["Zr", "6c", 0.25, 0, 0.5], ["Au", "2a", 0, 0, 0]], "relaxed_in": "HSEsol", "starting_structure": "a measured one from the Crystallography Open Database", "before_relaxation": {"space_group": "Pm-3n", "cell": {"a": 5.486}, "sites": [["Zr", "6c", 0.25, 0, 0.5], ["Au", "2a", 0, 0, 0]]}}, "measured": ["Measured at an unlisted temperature: a = 5.486 Å (Zeitschrift für Metallkunde 53, 433, 1962; COD 1510331). The relaxed volume is 1.7% smaller."], "notes_on_the_results": {"notes": ["Relaxed Zr₃Au: space group Pm-3n, 8 atoms in the primitive cell, 20.30 Å³ per atom, 9.63 g/cm³", "Neighbours: Zr has 10 Zr (2 at 2.73 and 8 at 3.34 Å) and 4 Au at 3.05 Å. Au has 12 Zr at 3.05 Å [icosahedron].", "Formation energy: −0.368 eV per atom, from ω-Zr (space group P6/mmm; HSEsol puts this form 12 meV per atom lower than hcp Zr) and fcc Au (space group Fm-3m).", "Magnetism: no moments. No lower state with moments came from a search in r²SCAN.", "r²SCAN had relaxed the crystal to 20.89 Å³ per atom.", "Band gap (HSEsol): none, so it is a metal."]}, "run_times": {"this_calculation": ["r²SCAN single point, 18 runs: from 3 s (8 atoms, 5×5×5 k-mesh) to 95 s (16 atoms, 128 k-points, spin-polarised, light settings) on 4 vCPUs, summing to 9.6 min.", "r²SCAN relaxation (8 atoms, 256 k-points, 4 steps): 13 s on 4 vCPUs (Intel Xeon Platinum 8259CL).", "HSEsol relaxation (8 atoms, 5×5×5 k-mesh, 5 steps): 2.6 min on 16 vCPUs (Intel Xeon).", "Together these used 81 vCPU-minutes."]}}